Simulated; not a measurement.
{"formula": "Cd(VO)2(PO4)2", "space_group": "Fdd2", "property": "a calculation that gave no result", "of": {"calculation": "a search for hops corrected by DFT", "settings": {"ion": "Cd", "by": "interstitial", "directions": 1}}, "method": {"name": "a search for hops corrected by DFT, for the crystal as relaxed in r²SCAN+U (U = 1 eV on V)", "program": "UPET 0.3.1, and the DFT code"}, "notes": ["The remaining notes are on the crystal's structure and ground state.", "r²SCAN+U can choose the wrong magnetic order, or give one to a crystal that really has none.", "A U can give moments to a compound with one d electron that really has none, as it does the metal SrVO₃, and VO₂, whose ions really pair."], "caution": "The crystal's structure or ground state is in some doubt; see the notes after the results.", "structure": {"cell": {"a": 11.474, "b": 15.952, "c": 7.174}, "sites": [["Cd", "8a", 0, 0, 0], ["V", "16b", 0.1114, 0.1186, 0.6067], ["P", "16b", 0.0003, 0.2082, 0.9947], ["O", "16b", -0.0005, 0.0824, 0.492], ["O", "16b", 0.012, 0.1496, 0.8272], ["O", "16b", 0.0139, 0.3472, 0.6673], ["O", "16b", 0.1065, 0.2331, 0.4731], ["O", "16b", 0.1098, 0.2646, 0.015]], "relaxed_in": "r²SCAN+U (U = 1 eV on V)", "starting_structure": "a measured one from the Crystallography Open Database"}, "ground_state": {"method": "r²SCAN+U", "program": "dft", "energy_above_hull_meV_per_atom": 0, "magnetic_order": "ferromagnetic", "kind_of_order_is_decided_in_this_method": false}, "notes_on_the_results": {"notes": ["No barrier is given for interstitial Cd, since DFT didn't settle the saddle in 10 steps from the learned potential's structure. The search ran in the learned potential PET-OMat, in a supercell of 90 atoms that repeats every 9.8 Å, with the crystal's lattice held. The interstitial is made by adding Cd²⁺, against a uniform background charge. As the potential relaxes it in this supercell, without DFT, the interstitial can rest in several forms. Form A is at (0.00, 0.00, 0.36), with 4 O at 2.05 to 2.15 Å, 3 more O at 2.77 to 2.92 Å, 4 V at 2.84 to 3.21 Å, 2 P at 3.05 to 3.14 Å and 1 Cd at 2.98 Å. Form B, which is 0.01 eV higher, is at (0.00, 0.00, 0.63), with 4 O at 2.05 to 2.15 Å, 3 more O at 2.79 to 2.99 Å, 4 V at 2.84 to 3.17 Å and 1 Cd at 2.99 Å. Form C, which is 0.01 eV higher, is a pair of Cd atoms 2.75 Å apart that share one Cd site. Form D, which is 0.05 eV higher, is a pair of Cd atoms 2.75 Å apart that share one Cd site. In r²SCAN+U, form C is the lowest, and form D is 0.06 eV higher, form A is 0.24 eV higher and form B is 0.49 eV higher. Energies are counted from the interstitial's lowest form, and the potential's values, in the same supercell, are in brackets. Those values, all of the potential's other figures below and the lengths of the hops come from structures that the potential relaxed and DFT didn't. The interstitial's hops calculated in r²SCAN+U are one from form A to form B, in which 2 atoms move together, by 2.68 and 2.55 Å, with its saddle at 0.88 eV (0.29); one from form A to form B, of 1.94 Å along c, at 0.97 eV (0.22). DFT's steps broke off before they had settled the saddle at 0.88 eV, so that energy is only the last step's, and is no result. The potential's own energies, on structures that it relaxed and DFT didn't, give 0.29 eV in this supercell. Taken as they stand, DFT's give a path along c at 0.97 eV. That figure comes from a run that broke down, so it is no result. The potential's own figures are also in doubt, since the interstitial's forms shift against each other by 0.25 eV between supercells of 90 and 270 atoms. Within one search, any second potential only recalculates the energies, with no atom moved, and its figures aren't given here.", "The remaining notes are on the crystal's structure and ground state.", "The magnetic order is undecided, since the lowest states are too close to rank with confidence.", "The gap depends on the order: in r²SCAN+U and on the same k-points, another state, with opposed spins and no net moment, has a gap that is 0.06 eV wider."]}, "run_times": {"this_calculation": ["The learned potential PET-OMat, relaxations and nudged elastic bands for an interstitial's hops, then single points of the smaller cell in MACE-MPA-0 (91 atoms, at least 15 paths, minima and saddles relaxed again with 271 atoms): 2.5 h on 16 vCPUs (AMD EPYC).", "The learned potential PET-OMat, finite-difference Hessian to precondition DFT's steps, 6 runs (91 atoms): 83 to 95 s each on 4 vCPUs (AMD EPYC), summing to 8.9 min.", "r²SCAN+U single point, 48 runs (91 atoms, 1 k-point, spin-polarised, charged cell): 19 to 52 s each on 16 vCPUs (Intel Xeon), summing to 26 min.", "Together these used 47 vCPU-hours."]}}